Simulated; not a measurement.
{"formula": "Na2AcAlH8", "space_group": "P2/m", "property": "band gap", "method": {"name": "HSE06, without phonons or spin–orbit coupling, but for the values that name the coupling", "program": "dft", "known_error": "In our tests on 150 semiconductors to which it gave 1 to 4 eV, HSE06 missed the measured gap by 0.3 eV on average, and was up to about 1 eV too narrow in ionic ones."}, "notes": ["The change that spin–orbit coupling makes to the gap is from HSE06 made self-consistent with it."], "structure": {"cell": {"a": 4.869, "b": 4.761, "c": 6.446, "beta": 111.27}, "sites": [["Na", "2m", 0.3665, 0, 0.7129], ["Ac", "1b", 0, 0.5, 0], ["Al", "1h", 0.5, 0.5, 0.5], ["H", "2m", 0.2138, 0, 0.9806], ["H", "2n", 0.4244, 0.5, 0.7595], ["H", "4o", 0.2379, 0.2557, 0.3725]], "relaxed_in": "r²SCAN", "starting_structure": "a calculated one from the Alexandria database"}, "values": {"band_gap_eV": 2.4, "gap_type": "direct", "valence_top_at": "Γ", "conduction_bottom_at": "Γ", "least_direct_gap_eV": 2.4, "band_gap_with_spin_orbit_eV": 2.4, "least_direct_gap_with_spin_orbit_eV": 2.4}, "ground_state": {"method": "r²SCAN", "program": "dft", "energy_above_hull_meV_per_atom": 52, "band_gap_eV": 1.88, "band_gap_with_spin_orbit_eV": 1.89, "magnetic_order": "none"}, "run_times": {"this_property": ["HSE06 single point with band energies (12 atoms, 80 k-points, bands at 2 k-points): 18 s on 16 vCPUs (Intel Xeon).", "HSE06 single point (12 atoms, 24 k-points): 6 s on 16 vCPUs (Intel Xeon).", "HSE06+SOC single point (12 atoms, 24 k-points): 2.2 min on 16 vCPUs (Intel Xeon).", "Together these used 42 vCPU-minutes."]}}